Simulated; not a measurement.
{"formula": "ZnSiAsP", "space_group": "Cc", "property": "point defect", "of": {"defect": "Li on Zn's site"}, "method": {"name": "r²SCAN supercell at one k-point, searched from several starting structures in PBEsol, corrected for its size, and set against HSE06's band edges", "program": "VASP 6.6.1, with our DFT code for the band edges and the permittivity, and pydefect 0.10.1 for the correction", "known_error": "Twenty-four acceptors' levels were 0.26 eV from measured ones on average, and mostly too deep; formation energies were 0.5 eV off for Schottky and Frenkel pairs, nearly all in halides, and a like calculation of neutral oxygen vacancies was 0.8 eV off."}, "notes": ["Charges from +1 to −1 were calculated, in a supercell of 48 atoms whose images lie 10.2 Å apart. There, at one mean-value k-point, away from Γ, VASP relaxed seven defect structures with PBEsol, and then, with r²SCAN, the best at each charge that the defect held. A relaxation stops, often at its first step in the second functional, once it is predicted to gain under 4 meV more in the first or 8 meV in the second, and that gain is counted. One that runs out of steps may have up to 50 meV left. The size correction (after Kumagai and Oba) uses a static permittivity of 11.8 to 12.0 by axis.", "Only the nearest neighbours are listed, so longer bonds may be left out.", "The remaining notes are on the crystal's structure and ground state.", "The gap in r²SCAN is typically 20 to 30% too narrow, by our tests."], "values": {"host_band_gap_eV": 1.81, "stable_charges": [0, -1], "transition_levels": [{"charges": "0/-1", "above_valence_band_eV": 0.03, "below_conduction_band_eV": 1.78, "kind": "shallow acceptor"}], "formation_energy_with_fermi_level_at_valence_band_top_eV": {"0": 1.2, "-1": 1.23}, "formation_energy_with_fermi_level_in_mid_gap_eV": 0.33, "growth_for_these_energies": {"favours_the_defect": "most", "chemical_potentials_from_elements_at_0_K_eV": {"Li": -1.17, "Zn": -0.75}, "in_equilibrium_with": ["solid ZnSiAs₂ from the Materials Project", "solid SiAs (structure by analogy)", "solid Li₃Si₃As₇ (structure by analogy)", "solid Li₂SiAs₂ from our own calculations"]}}, "structure": {"cell": {"a": 7.771, "b": 7.766, "c": 6.576, "beta": 125.75}, "sites": [["Zn", "4a", 0, 0.1338, 0], ["Si", "4a", 0.0137, 0.3803, 0.4998], ["As", "4a", 0.1403, 0.1307, 0.7499], ["P", "4a", 0.1256, 0.3842, 0.2502]], "relaxed_in": "r²SCAN", "starting_structure": "a calculated one from the Open Quantum Materials Database"}, "ground_state": {"method": "r²SCAN", "program": "our DFT code", "energy_above_hull_meV_per_atom": 4, "magnetic_order": "none"}, "notes_on_the_results": {"notes": ["Aligned by the mean electrostatic potential, HSE06's valence-band top lies 0.27 eV below r²SCAN's, and its conduction-band bottom 0.11 eV above r²SCAN's, whose gap is 1.43 eV with the supercell's settings. Unless it is said below, a deep level stays put while those edges move, so its depth changes by that edge's shift.", "The level (0/−1) is shallow: no deeper state of its hole was found by a search that began in PBEsol, and a hydrogen-like model with a calculated band mass of 0.33 free-electron masses binds it by roughly 0.032 eV.", "At a charge of −1, it has 2 P at 2.38 Å and 2 As at 2.44 Å, where Zn had 2 P at 2.36 Å and 2 As at 2.45 Å.", "These energies put the crystal 4 meV per atom above its competing phases of other formulas, which is within the functional's error, so it is taken as level with them, which narrows the chemical potentials' range or fixes them.", "With the Fermi level less than 0.58 eV below the conduction-band bottom its energy is below zero, so it would form until it had pushed the Fermi level back."]}, "run_times": {"this_property": ["Our DFT code, r²SCAN single point (8 atoms, 60 k-points): 10 s on 4 vCPUs (AMD EPYC).", "Our DFT code, HSE06 single point with band energies (8 atoms, 100 k-points, bands at 3 k-points): 83 s on 16 vCPUs (AMD EPYC).", "Our DFT code, r²SCAN single point with band energies (8 atoms, 128 k-points, bands at 4 k-points): 17 s on 4 vCPUs (AMD EPYC).", "Our DFT code, r²SCAN DFPT Γ-point phonons, permittivity and Born charges with their ground state (8 atoms, 128 k-points, 432-point k-mesh for the density and further k-points of its own for the field's response): 75 s on 16 vCPUs (AMD EPYC).", "pydefect, finite-size charge corrections, 6 runs: 2 to 3 s each on 4 vCPUs (AMD EPYC), summing to 13 s.", "Its runs, timed or not, include those on the perfect crystal, and any on an element, but not those behind its hull of competing phases."]}}